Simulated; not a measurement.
{"material": "amorphous La₂O₃", "defect": "Pt in place of La", "method": "These results are calculated by density functional theory, in the hybrid HSE06 unless a key names another functional. The film is modelled by 6 periodic cells, with no surface, which were chosen from 9 for a low energy and a wide gap. First the learned potential PET-MAD-S 1.6 quenched them from the melt at about 400 K/ps, with springs to keep hot anions from pairing. r²SCAN then aged each by keeping whichever of over 100 local disturbances lowered it, and r²SCAN+rVV10 relaxed it to zero stress. Plain r²SCAN then relaxed its atoms once more. Each site is a random La atom of a cell. The film only relaxes about the defect, and isn't melted or annealed with it, so an impurity that was there during growth may be bonded otherwise. Our plane-wave PAW DFT code relaxed each charge at fixed volume and spin, first in r²SCAN (500 eV) from distorted starts and from the neighbouring charges' structures, and then in HSE06 (450 eV) from the best of those, at Γ. Spin–orbit coupling and zero-point motion are left out. Charged cells have Kumagai and Oba's correction, and vertical levels that of Gake et al., both in our own code, with the film's dielectric constants from perturbation theory in r²SCAN, at Γ in one to three of its cells.", "known_error": "In our tests, mostly on vacancies, H and main-group guests in oxides and nitrides, a site's thermodynamic level in HSE06 moved by 0.05 eV in VASP at the same structures (root mean square), by 0.2 in a cell four times as large, and by 0.2 with 60% more starts, which moved a mean of six sites by 0.1. Most hardly moved, and a few by 1 eV or more. Those starts moved HSE06's vertical levels by 0.4 eV, and formation energies in both HSE06 and r²SCAN by 0.2, apart from two sites in Si₃N₄. Where we compared them, HSE06's gaps of such cells lay from about 1.5 eV under measured ones (SiO₂ and AlN) to about 1 over (Nb₂O₅), so whether a level near an edge is in a real film's gap isn't settled.", "check_against_measurements": "In HSE06, eleven vertical levels in amorphous oxides were 0.9 eV from measured absorption, photoemission and detrapping energies (root mean square), which misses our bar of 0.6, though an absorption also has the attraction that these leave out. The error in a change was 1.2 eV, against 2.1 for predicting none. HSE06's thermodynamic levels in two silicate glasses failed against redox potentials in melts: under 80% of pairs were in order, and changes were worse than predicting none. A melt compensates each charge and these cells don't, and the errors follow the defect's charge, by about 1 eV for each unit.", "definitions": "A level is the Fermi level at which two relaxed charges are equal in energy, whatever barrier lies between them. A vertical level keeps the atoms of its first charge, and has no attraction between electron and hole. Each method's edges are its own highest filled and lowest empty levels of the same cell with nothing added. They can be tail states, and they and the film's own traps can lie on the miscoordinated atoms that a fast quench leaves. U is the level at which a charge gains an electron less that at which it loses one. It is given only at sites where every carrier is on or beside the defect, and the spin on the Pt changes in both steps with no bond between anions made or broken, so its mean needn't be the difference of the mean levels. A carrier counts as spread if under about half of it lies in a sphere of 15 atoms' volume. So small a cell can't hold a shallow, hydrogen-like state. A state with no unpaired electron is spin-restricted. Each method has its own state of each charge, which is the lowest that it found, except that one with a spread carrier has to be 0.7 eV lower to count, and one with a carrier trapped elsewhere 0.5 eV. Charges that weren't tried can be lower, as the film itself can trap further carriers. A bond is any contact within 0.45 Å of the covalent radii's sum that no third atom bridges at over 80°. Formation energies have the Fermi level at the method's own valence edge, and exchange atoms with fcc Pt and double hcp La. They leave out what the glass itself gained, where undoing the defect shows a gain. If the Pt held all the change, its formal valence would be the charge plus 3. An atom's spin or share is that in its Voronoi cell.", "charges_tried": ["+1", "0", "−1", "−2", "−3"], "site": "1 of 6", "place_angstrom": [6.69, 5.4, 8.74], "bonds_of_the_La_that_was_there_in_r2scan": "O at 2.33, O at 2.33, O at 2.34, O at 2.41, O at 2.54 Å", "the_host_cells_atoms_by_number_of_bonds_in_r2scan": {"La": {"5": 2, "6": 22, "7": 17, "8": 1}, "O": {"3": 2, "4": 44, "5": 15, "6": 2}}, "structure_before_relaxing_made_from_the_r2scan_host": {"lattice_angstrom": [[12.027, 0.23, 0.23], [0.225, 12.414, -0.317], [0.245, -0.328, 12.133]], "positions_angstrom": {"La1": [8.21, 11.82, 6.51], "La2": [6.06, 0.1, 10.28], "La3": [2.31, 11.12, 9.7], "La4": [4.23, 10.18, 3.52], "La5": [5.82, 3.58, 11.82], "La6": [10.24, 11.91, 10.28], "La7": [8.06, 4.83, 2.61], "La8": [2.68, 5.59, 10.48], "La9": [1.64, 2.22, 10.28], "La10": [10.46, 7.85, 5.32], "La11": [8.44, 8.94, 8.68], "La12": [3.69, 0.41, 1.14], "La13": [8.68, 6.9, 11.78], "La14": [6.08, 7.59, 5.55], "La15": [1.89, 1.33, 4.78], "La16": [4.69, 2.47, 7.89], "La17": [1.86, 6.72, 3.96], "La18": [10.92, 2.04, 8.06], "La19": [7.89, 3.05, 5.91], "La20": [10.48, 9.98, 0.78], "La21": [12.02, 8.44, 9.94], "La22": [5.65, 0.74, 4.33], "La23": [10.21, 0.74, 4.25], "La24": [6.44, 10.21, 0.36], "La25": [4.8, 11.11, 6.89], "La26": [12.77, 10.44, 3.64], "La27": [10.15, 3.08, 11.61], "La28": [5.02, 7.0, 1.94], "La29": [11.16, 4.2, 4.68], "La30": [8.05, 9.98, 3.64], "La31": [2.45, 8.18, 7.1], "La32": [12.13, 0.87, 1.32], "La33": [2.09, 3.74, 1.67], "La34": [11.43, 6.48, 1.63], "La35": [10.75, 5.68, 8.29], "La36": [7.64, 1.15, 1.41], "La37": [1.79, 4.49, 6.97], "La38": [4.96, 8.41, 9.93], "La39": [-0.36, 10.62, 6.63], "La40": [4.68, 4.27, 4.52], "La41": [2.13, 8.89, 0.52], "O42": [6.67, 15.31, 3.55], "O43": [10.18, 0.83, 12.66], "O44": [6.18, 3.08, 9.66], "O45": [8.02, 11.68, 11.45], "O46": [12.71, 5.19, 3.24], "O47": [3.74, 9.72, 8.36], "O48": [10.08, 10.51, 5.04], "O49": [8.19, 8.41, 5.53], "O50": [3.61, -0.27, 5.23], "O51": [4.93, 5.98, 10.16], "O52": [11.24, 11.61, 2.31], "O53": [4.13, 9.05, 5.65], "O54": [0.99, 9.72, 8.24], "O55": [7.79, 3.27, 0.75], "O56": [0.81, 8.76, 5.38], "O57": [8.37, 9.17, 1.33], "O58": [9.26, 3.05, 3.93], "O59": [9.66, 4.15, 6.99], "O60": [2.84, 3.67, 8.86], "O61": [6.36, 1.2, 6.61], "O62": [0.34, 0.31, 9.21], "O63": [3.15, 6.08, 5.79], "O64": [12.26, -0.14, 5.5], "O65": [0.18, 1.83, 3.12], "O66": [6.65, 5.93, 0.74], "O67": [6.82, 10.91, 8.23], "O68": [5.76, 1.3, 12.34], "O69": [12.46, 2.97, 6.36], "O70": [11.65, 3.73, 9.54], "O71": [9.92, 6.11, 3.69], "O72": [10.47, 8.05, 7.76], "O73": [12.19, 3.25, 0.33], "O74": [6.25, 5.93, 3.83], "O75": [5.4, -0.7, 2.39], "O76": [9.75, 11.13, 8.1], "O77": [3.37, 2.08, 2.91], "O78": [2.57, 8.07, 10.4], "O79": [2.37, 11.26, 1.96], "O80": [3.37, 2.91, 5.96], "O81": [1.17, 6.3, 8.57], "O82": [11.95, 6.03, 6.03], "O83": [6.0, 8.74, 3.21], "O84": [3.52, 5.35, 2.78], "O85": [7.18, 8.46, 10.69], "O86": [1.92, 6.2, 12.65], "O87": [3.96, 0.41, 8.9], "O88": [8.23, 12.45, 3.33], "O89": [9.57, 5.42, 0.74], "O90": [2.79, 8.46, 2.81], "O91": [9.47, 1.61, 9.86], "O92": [2.41, 12.83, 11.41], "O93": [6.44, 10.93, 5.06], "O94": [6.06, 4.38, 6.74], "O95": [6.32, 7.57, 7.95], "O96": [8.83, 6.16, 9.56], "O97": [11.71, 8.67, 2.54], "O98": [3.4, 3.55, 11.76], "O99": [4.47, 8.76, 0.38], "O100": [9.95, 9.49, 10.46], "O101": [0.57, 10.22, 11.31], "O102": [11.13, 7.52, 11.95], "O103": [4.73, -1.43, 11.38], "O104": [9.4, 1.2, 6.42], "Pt105": [6.69, 5.4, 8.74]}}, "gap_in_hse06_ev": 4.92, "gap_in_r2scan_ev": 3.86, "levels": [{"charges": "+1/0", "above_valence_edge_in_hse06_ev": 1.13, "below_conduction_edge_in_hse06_ev": 3.8, "above_valence_edge_in_r2scan_ev": 0.56}, {"charges": "0/−1", "above_valence_edge_in_hse06_ev": 1.78, "below_conduction_edge_in_hse06_ev": 3.14, "above_valence_edge_in_r2scan_ev": 1.15}, {"charges": "−1/−2", "above_valence_edge_in_hse06_ev": 3.13, "below_conduction_edge_in_hse06_ev": 1.8, "above_valence_edge_in_r2scan_ev": 2.24}, {"charges": "−2/−3", "above_valence_edge_in_hse06_ev": 2.15, "below_conduction_edge_in_hse06_ev": 2.77, "above_valence_edge_in_r2scan_ev": 1.42}, {"charges": "−1/−3", "above_valence_edge_in_hse06_ev": 2.64, "below_conduction_edge_in_hse06_ev": 2.28, "above_valence_edge_in_r2scan_ev": 1.83}], "vertical_levels": [{"from_charge": "+1", "to_charge": "0", "above_valence_edge_in_hse06_ev": 2.14, "below_conduction_edge_in_hse06_ev": 2.78}, {"from_charge": "0", "to_charge": "+1", "above_valence_edge_in_hse06_ev": 0.17, "below_conduction_edge_in_hse06_ev": 4.75}, {"from_charge": "0", "to_charge": "−1", "above_valence_edge_in_hse06_ev": 2.75, "below_conduction_edge_in_hse06_ev": 2.17}, {"from_charge": "−1", "to_charge": "0", "above_valence_edge_in_hse06_ev": 0.8, "below_conduction_edge_in_hse06_ev": 4.12}, {"from_charge": "−2", "to_charge": "−1", "above_valence_edge_in_hse06_ev": 0.48, "below_conduction_edge_in_hse06_ev": 4.44}, {"from_charge": "−2", "to_charge": "−3", "above_valence_edge_in_hse06_ev": 3.31, "below_conduction_edge_in_hse06_ev": 1.61}, {"from_charge": "−3", "to_charge": "−2", "above_valence_edge_in_hse06_ev": 0.99, "below_conduction_edge_in_hse06_ev": 3.94}], "u_by_charge_in_hse06_ev": {"0": 0.65, "−1": 1.35, "−2": -0.98}, "states_in_hse06": [{"charge": "+1", "unpaired_electrons": 2, "carriers": "on or beside the defect", "lowest_of_the_charges_tried_at_fermi_levels": "below 1.13 eV", "formation_energy_in_r2scan_ev": 7.0, "correction_included_in_hse06_ev": 0.06, "bonds_of_the_added_Pt": "O at 1.86, O at 1.86, O at 1.96, O at 1.99 Å", "atoms_with_most_spin": [{"atom": "Pt105", "spin": 0.97}, {"atom": "O94", "spin": 0.44, "from_the_added_atom_angstrom": 1.9, "bonds": "Pt at 1.86, La at 2.61, La at 2.77, La at 3.08, La at 3.10 Å"}, {"atom": "O51", "spin": 0.38, "from_the_added_atom_angstrom": 1.9, "bonds": "Pt at 1.86, La at 2.56, La at 2.59, La at 2.76 Å"}], "other_minima": [{"uncorrected_energy_over_this_in_hse06_ev": 0.62, "unpaired_electrons": 0}], "unpaired_electrons_tried_in_either_method": [0, 2, 4], "starts": {"HSE06": 2, "r²SCAN": 18}, "largest_force_ev_per_angstrom": 0.028, "relaxed_positions_of_atoms_that_moved_over_0.15_angstrom": {"La1": [8.28, 11.91, 6.68], "La2": [6.01, -0.31, 10.41], "La3": [2.46, 11.28, 9.64], "La4": [4.07, 10.19, 3.55], "La5": [5.9, 3.6, 11.59], "La6": [10.85, 12.11, 10.12], "La7": [7.93, 4.71, 2.62], "La10": [10.2, 7.55, 5.27], "La11": [8.77, 9.1, 8.97], "La12": [3.72, 0.65, 1.2], "La13": [8.34, 6.83, 11.83], "La14": [5.87, 7.31, 5.54], "La16": [4.62, 2.33, 7.85], "La17": [1.64, 6.75, 4.05], "La18": [10.92, 2.22, 7.97], "La19": [7.92, 3.17, 5.99], "La20": [10.11, 10.43, 0.7], "La21": [12.19, 8.47, 10.21], "La22": [5.82, 0.68, 4.34], "La24": [6.28, 10.07, 0.65], "La25": [4.92, 11.01, 6.84], "La26": [12.65, 10.29, 3.67], "La27": [10.2, 3.27, 11.57], "La28": [4.82, 6.95, 1.94], "La30": [8.0, 9.86, 3.76], "La31": [2.57, 8.14, 7.22], "La33": [1.85, 3.93, 1.47], "La34": [11.26, 6.75, 1.67], "La35": [10.85, 5.85, 8.3], "La36": [7.71, 1.08, 1.26], "La39": [-0.38, 10.27, 6.63], "La40": [4.42, 4.1, 4.24], "La41": [2.14, 9.42, 0.45], "O43": [10.18, 0.34, 12.69], "O44": [6.15, 3.58, 9.23], "O45": [7.82, 11.37, 11.68], "O46": [12.47, 5.32, 3.1], "O48": [9.78, 10.66, 5.19], "O49": [7.93, 8.16, 5.41], "O51": [5.15, 5.87, 10.22], "O54": [0.99, 9.72, 8.41], "O55": [7.9, 3.27, 0.65], "O56": [1.12, 8.79, 5.51], "O57": [8.4, 8.98, 1.32], "O58": [9.17, 2.95, 4.02], "O61": [6.42, 1.34, 6.62], "O62": [0.53, 0.51, 9.16], "O64": [12.23, -0.33, 5.5], "O65": [0.05, 1.74, 3.21], "O66": [6.42, 5.78, 0.74], "O67": [6.89, 10.74, 8.26], "O68": [5.81, 1.3, 12.15], "O71": [9.63, 5.84, 3.76], "O72": [10.48, 8.25, 7.58], "O73": [11.99, 2.99, 0.28], "O74": [6.0, 5.83, 3.74], "O75": [5.19, -0.69, 2.45], "O76": [9.86, 11.21, 8.21], "O77": [3.22, 2.27, 2.91], "O83": [5.85, 8.83, 3.02], "O84": [3.24, 5.42, 2.7], "O86": [1.26, 5.4, 12.19], "O87": [4.12, 0.33, 8.89], "O88": [8.23, 12.3, 3.03], "O89": [9.49, 5.62, 0.73], "O90": [2.52, 8.53, 2.66], "O91": [9.67, 1.73, 9.93], "O92": [2.55, 13.03, 11.44], "O93": [6.62, 11.04, 5.13], "O94": [6.06, 4.83, 6.77], "O95": [5.2, 7.18, 7.9], "O96": [9.68, 6.89, 9.97], "O97": [11.47, 8.27, 3.5], "O98": [3.58, 3.71, 11.78], "O99": [4.43, 8.62, 0.32], "O100": [10.28, 9.76, 10.56], "O101": [0.81, 10.7, 11.27], "O102": [12.06, 8.46, 12.63], "O103": [4.49, -1.59, 11.48], "Pt105": [5.7, 5.38, 8.5]}}, {"charge": "0", "unpaired_electrons": 1, "carriers": "on or beside the defect", "lowest_of_the_charges_tried_at_fermi_levels": "above 1.13 eV and below 1.78 eV", "formation_energy_in_r2scan_ev": 7.56, "bonds_of_the_added_Pt": "O at 1.96, O at 1.97, O at 1.98, O at 1.98 Å", "atoms_with_most_spin": [{"atom": "Pt105", "spin": 0.58}, {"atom": "O94", "spin": 0.13, "from_the_added_atom_angstrom": 2.0, "bonds": "Pt at 1.97, La at 2.48, La at 2.62, La at 2.97, La at 3.03 Å"}], "unpaired_electrons_tried_in_either_method": [1, 3], "starts": {"HSE06": 1, "r²SCAN": 15}, "largest_force_ev_per_angstrom": 0.032, "relaxed_positions_of_atoms_that_moved_over_0.15_angstrom": {"La1": [8.31, 11.92, 6.67], "La2": [6.02, -0.3, 10.4], "La3": [2.5, 11.27, 9.65], "La5": [5.88, 3.65, 11.57], "La6": [10.88, 12.12, 10.12], "La7": [7.93, 4.72, 2.62], "La10": [10.2, 7.57, 5.27], "La11": [8.8, 9.13, 8.97], "La12": [3.74, 0.68, 1.19], "La13": [8.33, 6.84, 11.82], "La14": [5.89, 7.19, 5.65], "La17": [1.65, 6.76, 4.04], "La18": [10.93, 2.23, 7.97], "La19": [7.89, 3.23, 6.01], "La20": [10.12, 10.45, 0.7], "La21": [12.22, 8.46, 10.22], "La22": [5.84, 0.68, 4.33], "La24": [6.29, 10.09, 0.65], "La25": [4.95, 11.0, 6.85], "La26": [12.66, 10.3, 3.66], "La27": [10.22, 3.29, 11.57], "La28": [4.84, 6.97, 1.95], "La30": [8.0, 9.83, 3.77], "La31": [2.61, 8.12, 7.23], "La33": [1.86, 3.95, 1.47], "La34": [11.28, 6.77, 1.66], "La35": [10.87, 5.86, 8.3], "La36": [7.72, 1.1, 1.24], "La39": [-0.35, 10.27, 6.63], "La40": [4.44, 4.12, 4.27], "La41": [2.16, 9.42, 0.44], "O43": [10.2, 0.34, 12.69], "O44": [6.16, 3.56, 9.24], "O45": [7.84, 11.39, 11.67], "O46": [12.47, 5.33, 3.1], "O48": [9.8, 10.64, 5.19], "O49": [7.92, 8.15, 5.44], "O51": [5.12, 5.87, 10.33], "O53": [4.29, 9.01, 5.64], "O54": [1.03, 9.72, 8.41], "O55": [7.93, 3.28, 0.64], "O56": [1.16, 8.8, 5.5], "O57": [8.42, 8.97, 1.31], "O61": [6.44, 1.34, 6.6], "O62": [0.55, 0.49, 9.15], "O64": [12.24, -0.32, 5.5], "O65": [0.04, 1.75, 3.21], "O66": [6.45, 5.79, 0.78], "O67": [6.93, 10.76, 8.25], "O68": [5.82, 1.31, 12.14], "O70": [11.69, 3.88, 9.5], "O71": [9.63, 5.86, 3.77], "O72": [10.5, 8.27, 7.58], "O73": [12.01, 3.0, 0.29], "O74": [6.02, 5.86, 3.73], "O75": [5.18, -0.66, 2.44], "O76": [9.89, 11.23, 8.2], "O77": [3.21, 2.27, 2.9], "O79": [2.31, 11.41, 1.97], "O83": [5.88, 8.9, 2.93], "O84": [3.26, 5.43, 2.69], "O86": [1.31, 5.43, 12.21], "O87": [4.15, 0.33, 8.87], "O88": [8.24, 12.29, 3.01], "O89": [9.51, 5.64, 0.71], "O90": [2.54, 8.54, 2.66], "O91": [9.69, 1.74, 9.93], "O92": [2.55, 13.02, 11.43], "O93": [6.64, 11.05, 5.12], "O94": [6.06, 4.78, 6.66], "O95": [5.04, 7.09, 7.91], "O96": [9.71, 6.91, 9.98], "O97": [11.48, 8.28, 3.5], "O98": [3.56, 3.64, 11.75], "O100": [10.3, 9.78, 10.56], "O101": [0.84, 10.7, 11.27], "O102": [12.07, 8.48, 12.63], "O103": [4.5, -1.56, 11.5], "O104": [9.37, 1.35, 6.42], "Pt105": [5.63, 5.32, 8.5]}}, {"charge": "−1", "unpaired_electrons": 0, "carriers": "on or beside the defect", "lowest_of_the_charges_tried_at_fermi_levels": "above 1.78 eV and below 2.64 eV", "formation_energy_in_r2scan_ev": 8.71, "correction_included_in_hse06_ev": 0.09, "bonds_of_the_added_Pt": "O at 2.03, O at 2.04, O at 2.06, O at 2.08 Å", "unpaired_electrons_tried_in_either_method": [0, 2], "starts": {"HSE06": 1, "r²SCAN": 18}, "largest_force_ev_per_angstrom": 0.022, "relaxed_positions_of_atoms_that_moved_over_0.15_angstrom": {"La1": [8.32, 11.91, 6.66], "La2": [6.01, -0.25, 10.39], "La3": [2.5, 11.27, 9.66], "La5": [5.86, 3.69, 11.54], "La6": [10.89, 12.12, 10.13], "La7": [7.92, 4.73, 2.62], "La10": [10.19, 7.58, 5.29], "La11": [8.8, 9.14, 8.99], "La12": [3.74, 0.7, 1.18], "La13": [8.34, 6.85, 11.83], "La14": [5.86, 7.08, 5.78], "La17": [1.65, 6.78, 4.05], "La18": [10.93, 2.23, 7.98], "La19": [7.87, 3.24, 6.04], "La20": [10.1, 10.47, 0.71], "La21": [12.21, 8.47, 10.23], "La22": [5.85, 0.67, 4.33], "La24": [6.27, 10.12, 0.63], "La25": [4.95, 11.01, 6.85], "La26": [12.65, 10.31, 3.67], "La27": [10.23, 3.29, 11.58], "La28": [4.85, 6.98, 1.96], "La30": [7.96, 9.77, 3.8], "La31": [2.63, 8.13, 7.25], "La33": [1.85, 3.97, 1.47], "La34": [11.29, 6.78, 1.66], "La35": [10.87, 5.86, 8.31], "La36": [7.71, 1.13, 1.25], "La39": [-0.34, 10.27, 6.64], "La40": [4.45, 4.12, 4.27], "La41": [2.16, 9.43, 0.45], "O43": [10.21, 0.38, 12.7], "O44": [6.2, 3.47, 9.28], "O45": [7.85, 11.42, 11.66], "O46": [12.47, 5.34, 3.12], "O48": [9.79, 10.6, 5.21], "O49": [7.89, 8.1, 5.49], "O51": [5.06, 5.88, 10.43], "O53": [4.3, 9.0, 5.65], "O54": [1.02, 9.73, 8.43], "O55": [7.95, 3.29, 0.65], "O56": [1.16, 8.82, 5.49], "O57": [8.42, 8.98, 1.32], "O58": [9.16, 2.97, 4.03], "O61": [6.44, 1.32, 6.59], "O62": [0.55, 0.49, 9.14], "O63": [3.1, 6.01, 5.67], "O64": [12.23, -0.31, 5.51], "O65": [0.02, 1.75, 3.22], "O66": [6.48, 5.81, 0.81], "O67": [6.94, 10.78, 8.25], "O68": [5.82, 1.33, 12.15], "O70": [11.68, 3.89, 9.51], "O71": [9.62, 5.87, 3.78], "O72": [10.5, 8.28, 7.59], "O73": [12.03, 3.02, 0.3], "O74": [6.01, 5.87, 3.75], "O75": [5.17, -0.64, 2.44], "O76": [9.9, 11.23, 8.21], "O77": [3.17, 2.28, 2.89], "O79": [2.29, 11.42, 1.98], "O83": [5.88, 8.95, 2.87], "O84": [3.27, 5.44, 2.69], "O86": [1.34, 5.49, 12.24], "O87": [4.16, 0.35, 8.87], "O88": [8.24, 12.29, 3.01], "O89": [9.52, 5.65, 0.71], "O90": [2.53, 8.55, 2.67], "O91": [9.7, 1.74, 9.94], "O92": [2.54, 13.01, 11.43], "O93": [6.64, 11.04, 5.12], "O94": [5.99, 4.66, 6.61], "O95": [4.86, 7.09, 7.95], "O96": [9.75, 6.93, 10.0], "O97": [11.48, 8.28, 3.51], "O100": [10.3, 9.8, 10.57], "O101": [0.82, 10.72, 11.28], "O102": [12.05, 8.5, 12.65], "O103": [4.51, -1.51, 11.51], "Pt105": [5.58, 5.29, 8.54]}}, {"charge": "−2", "unpaired_electrons": 1, "carriers": "on or beside the defect", "formation_energy_in_r2scan_ev": 10.95, "correction_included_in_hse06_ev": 0.13, "bonds_of_the_added_Pt": "O at 1.94, O at 1.94 Å", "atoms_with_most_spin": [{"atom": "Pt105", "spin": 0.66}, {"atom": "O96", "spin": 0.18, "from_the_added_atom_angstrom": 1.9, "bonds": "Pt at 1.94, La at 2.42, La at 2.54, La at 2.64 Å"}, {"atom": "O95", "spin": 0.16, "from_the_added_atom_angstrom": 1.9, "bonds": "Pt at 1.94, La at 2.42, La at 2.51, La at 2.68 Å"}], "other_minima": [{"uncorrected_energy_over_this_in_hse06_ev": 0.11, "unpaired_electrons": 1}], "unpaired_electrons_tried_in_either_method": [1, 3], "starts": {"HSE06": 2, "r²SCAN": 19}, "largest_force_ev_per_angstrom": 0.037, "relaxed_positions_of_atoms_that_moved_over_0.15_angstrom": {"La1": [8.15, 13.23, 7.86], "La2": [5.63, 0.04, 10.66], "La3": [2.54, 10.87, 9.96], "La4": [4.17, 10.23, 3.81], "La5": [5.92, 3.62, 11.54], "La6": [10.7, 12.04, 10.22], "La7": [8.06, 4.79, 2.41], "La8": [2.56, 5.41, 10.34], "La9": [1.91, 1.96, 10.28], "La10": [10.1, 7.43, 5.38], "La11": [8.44, 9.43, 8.83], "La12": [3.59, 0.51, 1.51], "La14": [5.99, 7.12, 5.8], "La16": [4.97, 3.32, 7.93], "La18": [11.34, 1.77, 7.86], "La19": [7.91, 3.54, 5.7], "La22": [5.92, 0.67, 4.64], "La23": [10.09, 0.82, 4.38], "La24": [6.27, 10.14, 0.62], "La25": [4.96, 11.06, 7.11], "La27": [10.13, 3.22, 11.34], "La29": [11.24, 4.21, 4.51], "La30": [8.0, 9.95, 3.9], "La31": [2.58, 8.2, 7.21], "La32": [11.98, 1.13, 1.42], "La33": [2.09, 3.97, 1.5], "La38": [5.12, 7.84, 10.02], "La39": [-0.52, 10.19, 6.59], "La40": [4.61, 4.08, 4.29], "La41": [2.11, 8.63, 0.46], "O42": [6.7, 15.24, 3.37], "O43": [10.15, 0.9, 12.5], "O44": [6.26, 2.24, 9.64], "O45": [7.67, 11.64, 11.77], "O46": [12.67, 5.33, 3.1], "O47": [4.03, 9.51, 8.59], "O48": [10.35, 9.77, 4.81], "O49": [7.96, 8.13, 5.35], "O50": [3.75, -0.22, 5.55], "O51": [4.8, 5.48, 9.88], "O53": [4.37, 8.99, 5.86], "O55": [7.8, 3.3, 0.48], "O56": [1.2, 8.84, 5.38], "O58": [9.27, 3.08, 3.78], "O59": [9.61, 5.03, 6.32], "O60": [2.78, 3.56, 8.78], "O61": [6.45, 1.85, 6.68], "O62": [0.42, 0.28, 9.4], "O64": [11.93, -0.11, 5.79], "O65": [0.03, 1.86, 3.23], "O67": [6.9, 11.3, 8.5], "O68": [5.61, 1.47, 12.57], "O70": [11.7, 3.66, 9.12], "O71": [9.9, 6.1, 3.46], "O72": [10.45, 8.21, 7.88], "O73": [12.18, 3.32, 0.15], "O75": [5.25, -0.62, 2.66], "O76": [9.8, 11.44, 8.06], "O77": [3.14, 2.36, 3.01], "O78": [2.61, 7.82, 10.32], "O79": [2.33, 11.72, 2.75], "O81": [1.02, 6.23, 8.52], "O82": [12.19, 6.02, 5.85], "O83": [5.94, 8.99, 2.98], "O85": [7.21, 8.66, 10.76], "O86": [1.82, 6.01, 12.51], "O87": [3.64, 0.14, 9.29], "O91": [9.59, 1.61, 9.6], "O92": [2.34, 12.79, 11.71], "O93": [6.59, 11.06, 5.33], "O94": [5.97, 4.74, 6.39], "O95": [6.69, 7.54, 8.08], "O96": [9.1, 5.2, 9.93], "O97": [12.0, 8.79, 2.1], "O99": [4.51, 8.39, 0.22], "O100": [10.07, 9.82, 10.45], "O101": [0.72, 9.94, 11.39], "O102": [10.89, 7.53, 11.79], "O103": [4.34, -1.49, 11.89], "O104": [9.38, 1.74, 6.51], "Pt105": [7.75, 6.15, 8.9]}}, {"charge": "−3", "unpaired_electrons": 0, "carriers": "on or beside the defect", "lowest_of_the_charges_tried_at_fermi_levels": "above 2.64 eV", "formation_energy_in_r2scan_ev": 12.37, "correction_included_in_hse06_ev": 0.4, "bonds_of_the_added_Pt": "O at 2.03, O at 2.06, La at 2.90 Å", "unpaired_electrons_tried_in_either_method": [0, 2], "starts": {"HSE06": 2, "r²SCAN": 16}, "largest_force_ev_per_angstrom": 0.042, "relaxed_positions_of_atoms_that_moved_over_0.15_angstrom": {"La1": [8.13, 13.22, 7.85], "La2": [5.62, 0.03, 10.67], "La3": [2.53, 10.87, 9.96], "La4": [4.16, 10.22, 3.81], "La5": [5.92, 3.62, 11.53], "La6": [10.67, 12.03, 10.21], "La7": [8.06, 4.79, 2.42], "La8": [2.57, 5.41, 10.34], "La9": [1.88, 1.96, 10.28], "La10": [10.12, 7.42, 5.41], "La11": [8.41, 9.36, 8.82], "La12": [3.59, 0.51, 1.51], "La13": [8.59, 6.8, 11.68], "La14": [6.02, 7.12, 5.86], "La16": [4.96, 3.33, 7.95], "La18": [11.33, 1.75, 7.85], "La19": [7.9, 3.54, 5.71], "La22": [5.92, 0.66, 4.65], "La23": [10.09, 0.82, 4.38], "La24": [6.28, 10.12, 0.63], "La25": [4.97, 11.04, 7.12], "La27": [10.09, 3.23, 11.32], "La29": [11.24, 4.2, 4.5], "La30": [8.01, 9.93, 3.89], "La31": [2.58, 8.2, 7.21], "La32": [11.97, 1.13, 1.4], "La33": [2.09, 3.97, 1.5], "La34": [11.33, 6.56, 1.55], "La38": [5.15, 7.82, 10.0], "La39": [-0.53, 10.18, 6.6], "La40": [4.61, 4.08, 4.31], "La41": [2.12, 8.62, 0.45], "O42": [6.7, 15.24, 3.39], "O43": [10.14, 0.87, 12.5], "O44": [6.24, 2.22, 9.65], "O45": [7.66, 11.65, 11.78], "O46": [12.68, 5.33, 3.08], "O47": [4.02, 9.52, 8.6], "O48": [10.37, 9.76, 4.8], "O49": [7.97, 8.11, 5.34], "O50": [3.75, -0.22, 5.55], "O51": [4.81, 5.44, 9.87], "O53": [4.36, 8.99, 5.86], "O55": [7.79, 3.29, 0.49], "O56": [1.22, 8.84, 5.37], "O58": [9.27, 3.08, 3.79], "O59": [9.62, 5.0, 6.33], "O60": [2.77, 3.56, 8.79], "O61": [6.44, 1.86, 6.68], "O62": [0.41, 0.27, 9.4], "O64": [11.93, -0.11, 5.79], "O65": [0.03, 1.86, 3.22], "O67": [6.89, 11.3, 8.51], "O68": [5.6, 1.46, 12.57], "O69": [12.49, 2.96, 6.21], "O70": [11.72, 3.63, 9.11], "O71": [9.91, 6.09, 3.48], "O72": [10.5, 8.26, 7.83], "O73": [12.19, 3.31, 0.15], "O75": [5.24, -0.61, 2.68], "O76": [9.8, 11.45, 8.04], "O77": [3.14, 2.36, 3.02], "O78": [2.61, 7.81, 10.3], "O79": [2.33, 11.72, 2.76], "O81": [0.98, 6.2, 8.55], "O82": [12.21, 6.03, 5.81], "O83": [5.93, 8.99, 2.98], "O85": [7.2, 8.68, 10.8], "O86": [1.81, 6.01, 12.51], "O87": [3.64, 0.13, 9.29], "O91": [9.57, 1.6, 9.59], "O92": [2.33, 12.8, 11.7], "O93": [6.61, 11.06, 5.35], "O94": [5.96, 4.74, 6.39], "O95": [6.64, 7.68, 8.06], "O96": [9.12, 5.07, 10.0], "O97": [12.0, 8.79, 2.09], "O99": [4.51, 8.38, 0.22], "O100": [10.08, 9.8, 10.43], "O101": [0.74, 9.93, 11.39], "O102": [10.88, 7.51, 11.79], "O103": [4.33, -1.49, 11.9], "O104": [9.36, 1.73, 6.5], "Pt105": [7.85, 6.29, 8.93]}}]}